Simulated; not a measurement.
{"step": "Ir(CH2CHCH2)2* + O* → Ir(CH2CHCH2)* + CH2CH(CH2)O*", "face": "Ir(100)", "about": "Part of a network of reactions for the thermal atomic layer deposition of Ir on itself. The slab was cut from the crystal at rev-vdW-DF2's lattice (a = 3.859 Å), and is 7.7 Å thick, with its lowest 60% of atoms held. In rev-vdW-DF2 its surface energy is 22% above that of the lowest face that was tried, (111). In rev-vdW-DF2's tests of this slab with Cl, CO and an adatom, a finer k-mesh than the energies' moved an energy of adsorption by up to 0.009 eV (0.5%), a wider cell (where the site was the same) by 0.02 eV (0.9%), and more held layers by 0.06 eV (3.3%), where the percentages are of those energies' mean size. This face is as it was cut. A real clean Ir(100) takes on a denser, nearly hexagonal top layer, which many adsorbates undo, and which wasn't calculated.", "method": "Plane-wave PAW DFT in our DFT code. rev-vdW-DF2 made the structures and vibrations, from starts that learned potentials proposed, and r²SCAN+rVV10, optB88-vdW and RPBE are single points on those structures. optB88-vdW is close kin to rev-vdW-DF2, so their agreement shows little, and RPBE has no dispersion, so it binds large fragments too weakly. A star marks what is adsorbed. Each fragment is alone in its cell on a clean face, where a film that grows is crowded and rough. Energies are electronic, with no zero-point energy unless they say so. The slab is Ir80, with its lowest 48 atoms held, in a cell of 1.19 nm² by 25 Å, with a dipole correction. Its k-mesh is 2×2 shifted for structures and 3×3 shifted for energies, which are extrapolated from a Gaussian smearing of 0.2 eV. Each energy had a search for lower electronic states. rev-vdW-DF2's also tested for a magnet, and the other methods have spin only where it found one. Wavenumbers are with the slab held still, so by the reduced mass the stretch of a bond to one of its atoms is too low, by up to about half where that atom is much the lighter. Reactants and products are each at their lowest found, and apart, from runs that aren't among those timed here. Atoms count as bonded within 1.22 times the sum of their covalent radii plus 0.1 Å, and hollows of different stacking aren't told apart.", "search": "The learned potential PET-MAD began 64 scans, and refined the lowest. Another learned potential climbed from 32 copies of the lowest tops. DFT tried 1 of the lowest paths, and a lower one may exist. Moves between sites and conformers are taken to be faster than the step. One calculator jumped between all these structures, which is the likely cause of any warning on its trajectory's energy.", "known_errors": ["Against 15 barriers of small molecules on Ru, Rh, Ir and NiAl, derived from measurements (three are those of functionals that match molecular beams, one of them RPBE), the mean absolute error was 0.41 eV (46% of the mean size) in rev-vdW-DF2, 0.50 (55%) in r²SCAN+rVV10, 0.35 (39%) in optB88-vdW and 0.16 (18%) in RPBE. On average rev-vdW-DF2 put the 7 from the gas 0.56 eV (77%) too low, the 5 splittings on the surface 0.29 eV (31%) too low and the 3 recombinations 0.28 eV (22%) too high. In rev-vdW-DF2, 29 differences between them of over 0.2 eV (0.87 on average) were 58% off, and 86% had the right sign. So rev-vdW-DF2 missed our pass mark (0.2 eV and 25%, with differences under 50% off and 85% right in sign). RPBE met it. Trends between faces are barely tested. No measured case had a halogen, a precursor or a large ligand, or was on Mo or a silicide.", "In all 26 whole reactions that were checked against tabulated enthalpies (of metal halides, carbonyls and RuO₄), all four methods put the way from the gaseous precursor to the film too far uphill, by a mean 1.6 to 1.9 eV a molecule (47% to 57% of the mean size). Their spread doesn't show this error, and how it's shared among the steps is unknown.", "A random 162 steps were searched again on PET-MAD alone, about three times as hard and from another seed. In rev-vdW-DF2 its top was over 0.1 eV lower (about 14% of a typical barrier) in 24, and that much higher in 11. Only 10 of the lower ones were converged saddles that lead to the products, and those were at most 0.5 eV lower.", "As a test of the program alone, VASP made r²SCAN+rVV10 single points on the same structures for 1099 steps of smaller fragments without spin. Its barriers differed from our DFT code's by a mean 0.004 eV (0.6% of their mean size), and by at most 0.03."], "outcome": "On the lowest proposed path DFT couldn't converge this step's saddle, so the barrier is only an estimate, which may be too high or too low. The top is no stationary point: DFT relaxed it with its reacting coordinates held where PET-MAD's path was highest, and with springs on any other bond within the adsorbate that was about to part. Its distances from the slab were held too, as a first relaxation slid away from that point or was otherwise unsound. ", "reaction_energy_eV": {"rev-vdW-DF2": -0.01, "r²SCAN+rVV10": -0.05, "optB88-vdW": 0.01, "RPBE": 0.05, "range": "0.10 eV, of values near zero (0.06 eV without RPBE)", "signs": "differ, but only by RPBE's"}, "in_rev-vdW-DF2": {"apart": {"Ir(CH2CHCH2)2*": "Ir to 4 Ir; C to 1 Ir (×4)", "O*": "O to 2 Ir", "Ir(CH2CHCH2)*": "Ir to 4 Ir; C to 1 Ir (×2)", "CH2CH(CH2)O*": "C to 1 Ir (×2); O to 2 Ir"}, "at_the_top": {"bonds_to_the_slab_Å": {"Ir1–Ir(s)": [2.5, 3.03, 3.03], "C2–Ir(s)": [2.18], "C7–Ir(s)": [2.12], "O18–Ir(s)": [1.92, 1.93]}, "own_bonds_Å": {"Ir1–C2": 2.4, "Ir1–H3": 1.72, "C2–H3": 1.2, "C2–C5": 1.45, "C5–C7": 1.46, "Ir1–C10": 2.14, "Ir1–C13": 2.1, "C10–C13": 1.44, "Ir1–C15": 2.21, "C13–C15": 1.43}, "bader_charge_e": -0.63, "bader_charges_e": {"Ir1": 0.28, "C2": -0.21, "C5": -0.03, "C7": -0.14, "C10": -0.09, "C13": -0.07, "C15": -0.11, "O18": -0.76}, "work_function_eV": {"clean": 5.81, "with_it": 4.59}, "d_band_centre_of_the_bonded_atoms_when_clean_eV": -2.02, "largest_move_of_a_slab_atom_Å": 0.19, "wavenumbers_cm-1": "121i 32i 35 48 67 80 113 138 155 167 257 288 335 384 391 432 432 464 517 537 593 647 740 760 804 864 887 900 902 917 955 978 1002 1017 1137 1149 1164 1193 1341 1355 1407 1437 1451 1738 1895 2570 2918 2922 3010 3023 3026 3086 3099 3110"}}, "run_times": ["a search for a fragment's poses with the learned potential PET-MAD (97 atoms): 1,183 s on 16 vCPUs (Intel Xeon).", "a search for a step's saddles with the learned potential PET-MAD (98 atoms): 4,196 s on 16 vCPUs (AMD EPYC).", "rev-vdW-DF2 search for a saddle and its ends in our DFT code, with the learned potential PET-MAD choosing the steps (98 atoms): 17,037 s on 16 vCPUs (Intel Xeon).", "rev-vdW-DF2 relaxation of a slab in our DFT code (80 atoms): 58 s on 16 vCPUs (Intel Xeon).", "rev-vdW-DF2 single point on a slab in our DFT code, with a search for lower electronic states, 3 runs (80 to 98 atoms): 29 to 825 s each on 16 vCPUs (AMD EPYC, Intel Xeon).", "r²SCAN+rVV10 single point on a slab in our DFT code, with a search for lower electronic states, 2 runs (80 to 98 atoms): 193 to 253 s each on 16 vCPUs (AMD EPYC).", "optB88-vdW single point on a slab in our DFT code, with a search for lower electronic states, 2 runs (80 to 98 atoms): 49 to 89 s each on 16 vCPUs (AMD EPYC).", "RPBE single point on a slab in our DFT code, with a search for lower electronic states, 2 runs (80 to 98 atoms): 56 to 89 s each on 16 vCPUs (AMD EPYC, Intel Xeon).", "searches for saddles and their ends with a learned potential, and not DFT (98 atoms): 26 s on one shared H100.", "rev-vdW-DF2 relaxation of a held top in our DFT code, with the learned potential PET-MAD choosing the steps (98 atoms): 420 s on 16 vCPUs (Intel Xeon).", "rev-vdW-DF2 force constants of an adsorbate by finite differences in our DFT code, 3 runs (98 atoms): 920 to 2,238 s each on 16 vCPUs (AMD EPYC, Intel Xeon)."]}